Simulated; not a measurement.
{"formula": "Zr4TiZn7", "space_group": "P-1", "property": "orbital make-up of the electronic states", "method": {"name": "r²SCAN, with Löwdin's projections of the states", "program": "our DFT code", "known_error": "In our tests on 61 crystals, our DFT code and VASP agreed within 0.05 eV on a centre and 1 point on a share nine times in ten, but another choice of orbitals often changes a share by 10 to 60% of itself, and typically moves a centre by 0.1 eV, or by 0.3 for an early metal's d and 0.7 for a metal's p."}, "notes": ["Our DFT code projects the states on free atoms' orbitals, made orthogonal by Löwdin's method, and our own script averages over energy, so counts and shares are approximate.", "A shell's centre is the mean energy of the middle 80% of its filled states, over all its element's atoms, and its marks are the means around their 10% and 90% points. Its count includes its share of the bonds, so a formally empty shell has one too.", "In our tests against measurement (in arXiv:1505.05245 and arXiv:2007.11150), r²SCAN put the d states of Zn and Cd 1.6 to 3.2 eV too high.", "Energies are from the Fermi level, and states are counted down to −17 eV. A shell may have gaps between its marks, so its centre is a mean and needn't be a level. Weight in a distant band can pull a mark far out, and the centre too.", "Densities of states are of both spins, and are converged to about 5%, except beside narrow peaks and in dips. Those at the Fermi level are averaged over about 0.1 eV, so beside a steep edge they take in its tail.", "The rest of the states lies in shells that aren't named, such as most elements' outer s, or in no orbital, as between the atoms. Most metals' empty p shells aren't projected on, so their neighbours' counts and shares take in part of that weight.", "The remaining notes are on the crystal's structure and ground state.", "r²SCAN can give a metal moments that are too large, or that the real one lacks, and can choose the wrong order."], "structure": {"cell": {"a": 5.482, "b": 5.577, "c": 7.831, "alpha": 79, "beta": 75.4, "gamma": 65.1}, "sites": [["Zr", "2i", 0.1509, 0.2616, 0.6269], ["Zr", "2i", 0.4847, 0.3528, 0.2043], ["Ti", "1a", 0, 0, 0], ["Zn", "1c", 0, 0.5, 0], ["Zn", "2i", 0.0433, 0.1797, 0.2886], ["Zn", "2i", 0.3294, 0.7363, 0.4557], ["Zn", "2i", 0.4915, 0.1534, 0.8705]], "relaxed_in": "r²SCAN", "starting_structure": "a calculated one from the Alexandria database"}, "values": {"filled_shells": {"Zr 4d": {"electrons_per_atom": 3.5, "centre_eV": -1.45, "lower_mark_eV": -4.9, "upper_mark_eV": -0.3}, "Ti 3d": {"electrons_per_atom": 3.0, "centre_eV": -1.07, "lower_mark_eV": -3.6, "upper_mark_eV": -0.2}, "Zn 3d": {"electrons_per_atom": 9.9, "centre_eV": -7.29, "lower_mark_eV": -7.8, "upper_mark_eV": -6.8}}, "states_at_the_fermi_level_per_eV_per_atom": 0.56, "mean_states_per_eV_per_atom_in_ranges_from_the_fermi_level": {"−1.5 to 0 eV": 0.84, "−0.3 to 0 eV": 0.69, "0 to 0.3 eV": 0.5, "0 to 1.5 eV": 0.56}, "shares_at_the_fermi_level_percent": {"Zr 4d": 56, "Ti 3d": 17, "Zn 3d": 2, "the rest": 26}, "states_at_the_fermi_level_per_eV_per_atom_of_its_element": {"Zr 4d": 0.93, "Ti 3d": 1.14, "Zn 3d": 0.016}}, "ground_state": {"method": "r²SCAN", "program": "our DFT code", "energy_above_hull_meV_per_atom": 106, "magnetic_order": "antiferromagnetic"}, "notes_on_the_results": {"notes": ["Within 1.5 eV of the Fermi level the density of states, per eV and atom and averaged over about 0.1 eV, is highest (1.10) at −0.70 eV. It stays above half of that from −1.38 to +0.03 eV. Within 1.5 eV of the Fermi level it is lowest (0.39) at +1.40 eV."]}, "run_times": {"this_property": ["Our DFT code, r²SCAN single point with density of states (24 atoms, 140 k-points, 864-point k-mesh for the density of states, spin-polarised): 14 min on 16 vCPUs (Intel Xeon)."]}}